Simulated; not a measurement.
{"formula": "Ca2ZrSi4O12", "space_group": "P2_1/m", "property": "effective masses", "method": {"name": "r²SCAN without spin–orbit coupling or phonons, as the bare bands' conductivity masses, averaged over each edge's carriers at 300 K", "program": "The DFT code and BoltzTraP2 26.3.1"}, "notes": ["A carrier's mass is the harmonic mean over directions.", "The distance to the next band is the least at one k-point, among the states within 0.1 eV of the edge.", "A density-of-states mass gives the effective density of states at 300 K, and can lie under the conductivity mass where a band isn't parabolic.", "Coordinates of k are in the reciprocal axes of the conventional cell.", "The remaining notes are on the crystal's structure and ground state.", "The gap in r²SCAN is typically 20 to 30% too narrow, by our tests."], "caution": "Some of these results are doubtful; see the notes after them.", "values": {"electron_mass_mₑ": 3.2, "electron_masses_by_direction_mₑ": {"along b": 2.9, "at 13° from the normal to the ab plane": 2.9, "at 13° from a": 4.2}, "electron_density_of_states_mass_mₑ": 1.9, "effective_density_of_conduction_states_at_300_K_per_cm3": 6.7e+19, "conduction_bottom_at": "Γ", "distance_to_the_next_conduction_band_eV": 0.02, "hole_mass_mₑ": 4.7, "hole_masses_by_direction_mₑ": {"normal to the ab plane": 2.4, "along a": 7.2, "along b": 12}, "hole_density_of_states_mass_mₑ": 5.5, "effective_density_of_valence_states_at_300_K_per_cm3": 3.3e+20, "valence_top_at": "zone-boundary point k = (0, 0, 0.5)", "distance_to_the_next_valence_band_eV": 0.0}, "structure": {"cell": {"a": 5.328, "b": 13.696, "c": 7.416, "beta": 109.05}, "sites": [["Ca", "2a", 0, 0, 0], ["Ca", "2e", 0.1673, 0.25, 0.3133], ["Zr", "2c", 0, 0, 0.5], ["Si", "4f", 0.4316, 0.6401, 0.8846], ["Si", "4f", 0.4338, 0.6381, 0.3199], ["O", "2e", 0.6302, 0.25, 0.6308], ["O", "2e", 0.6943, 0.25, 0.1919], ["O", "4f", 0.2091, 0.5667, 0.3437], ["O", "4f", 0.2149, 0.5635, 0.7586], ["O", "4f", 0.2654, 0.1193, 0.5448], ["O", "4f", 0.2743, 0.1327, 0.1202], ["O", "4f", 0.4023, 0.6267, 0.0952]], "relaxed_in": "r²SCAN", "starting_structure": "a calculated one from the Materials Project"}, "ground_state": {"method": "r²SCAN", "program": "dft", "energy_above_hull_meV_per_atom": 12, "magnetic_order": "none"}, "notes_on_the_results": {"on_the_method": {"known_error": "We have no test on bands as narrow as its electrons' and holes', whose masses depend strongly on the functional, and whose real carriers often hop as small polarons."}}, "run_times": {"this_property": ["r²SCAN single point with band energies, 5 runs (38 atoms, 20 k-points): from 18 s (bands at 40 k-points) to 1.7 min (bands at 320 k-points) on 16 vCPUs (AMD EPYC), summing to 5.3 min.", "BoltzTraP2, band interpolation and Boltzmann transport (38 atoms, 13 bands, 323 irreducible k-points): 4 s on 4 vCPUs (AMD EPYC).", "Together these used 85 vCPU-minutes."]}}